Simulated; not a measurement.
{"formula": "Nb6SnSb", "space_group": "Pm-3", "property": "relaxed structure and formation energy", "method": {"name": "r²SCAN", "program": "dft", "known_error": "On alloys and other crystals with few anions or none in our tests, it missed measured formation enthalpies by 0.05 eV per atom and volumes by 1.5% on average. Its competing phases and elements may have used one too. Put on one zero, their energies agreed within 0.13 meV per atom in nine of ten, but about one magnetic run in fifty ended in another state."}, "notes": ["A learned potential took the relaxation's first steps, and DFT finished it. No distortion of lower symmetry was looked for, except any that an order of spins or orbitals brings, so the crystal may be unstable against one.", "The values with spin–orbit coupling rest on a further run, with no atom moved. All the others leave it out.", "The hull is built from a list of measured and predicted phases of these elements, in the same method. Most of those were relaxed by a learned potential and then loosely by DFT, which in a few left the potential's cell as it was.", "In our tests the cohesive energies of 22 transition metals missed by 0.4 eV per atom on average, and a compound carries its elements' errors in proportion.", "The states at the Fermi level are averaged over about 0.1 eV.", "The formation energy is relative to bcc Nb, grey Sn and rhombohedral Sb.", "Our list of phases has no other structure of this formula, so none was compared.", "r²SCAN puts grey tin, the reference for Sn, about 0.1 eV per atom too far below white tin, the metal (against the real difference in Mehl et al., arXiv:2010.07168). So a metal's formation energy can be about 0.1 eV too high for each Sn atom, as our fit to measured intermetallics also finds, with a wide scatter. That changes its energy above the hull only where elemental Sn is a competing phase."], "values": {"formation_energy_eV_per_atom": -0.297, "energy_above_hull_meV_per_atom": 0, "cohesive_energy_eV_per_atom": 5.85, "band_gap_eV": 0.0, "states_at_fermi_level_per_eV_per_atom": 1.11, "unenhanced_sommerfeld_coefficient_mJ_per_K2_per_mol_of_atoms": 2.62, "density_g_per_cm3": 8.94, "volume_Å3_per_atom": 18.54, "magnetic_order": "none", "formation_energy_with_spin_orbit_eV_per_atom": -0.297, "band_gap_with_spin_orbit_eV": 0.0, "states_at_fermi_level_with_spin_orbit_per_eV_per_atom": 1.11, "dimensions_of_bonding": 3, "is_polar": false, "nearest_neighbours_Å": {"Nb–Nb": 2.61, "Nb–Sb": 2.95, "Nb–Sn": 2.97}, "neighbours": {"Nb": "10 Nb (1 at 2.61, 1 at 2.68 and 8 at 3.24 Å), 2 Sb at 2.95 Å and 2 Sn at 2.97 Å", "Sn": "12 Nb at 2.97 Å [icosahedron]", "Sb": "12 Nb at 2.95 Å [icosahedron]"}, "lowest_mixture_of_other_formulas": [{"formula": "Nb12SnSb3", "space_group": "Pmmm", "share_of_atoms": 0.667, "formation_energy_eV_per_atom": -0.33, "structure_is_by_analogy": true}, {"formula": "Nb3Sn", "space_group": "Pm-3n", "share_of_atoms": 0.333, "formation_energy_eV_per_atom": -0.226, "structure_is_from": "the Materials Project"}], "energy_above_that_mixture_meV_per_atom": -2}, "structure": {"cell": {"a": 5.293}, "sites": [["Nb", "6f", 0.253, 0, 0.5], ["Sn", "1a", 0, 0, 0], ["Sb", "1b", 0.5, 0.5, 0.5]], "relaxed_in": "r²SCAN", "before_relaxation": {"source": "a calculated one, made by putting other elements into a structure from the Materials Project or the Crystallography Open Database and relaxing it with the learned potential PET-OMat", "space_group": "Pm-3", "cell": {"a": 5.32}, "sites": [["Nb", "6f", 0.2515, 0, 0.5], ["Sn", "1a", 0, 0, 0], ["Sb", "1b", 0.5, 0.5, 0.5]]}}, "notes_on_the_results": {"notes": ["The relaxed crystal is itself among the listed phases, one from OQMD.", "No lower state came from starting with parallel or opposed spins."]}, "run_times": {"relaxation_and_ground_state": ["The learned potential PET-MAD, first guess at the structure, which DFT may not use (8 atoms): 20 s on 4 vCPUs (Intel Xeon).", "r²SCAN single point, 9 runs (8 atoms): from 8 s (250 k-points, light settings) to 23 s (250 k-points, spin-polarised, light settings) on 4 vCPUs (AMD EPYC), summing to 1.9 min.", "r²SCAN single point, 3 runs (16 atoms, spin-polarised, light settings): from 7 s (5×5×5 k-mesh) to 13 s (128 k-points) on 16 vCPUs (AMD EPYC), summing to 28 s.", "r²SCAN relaxation (8 atoms, 250 k-points, 5 steps): 16 s on 4 vCPUs (AMD EPYC).", "r²SCAN single point with band energies (8 atoms, 432 k-points, bands at 98 k-points): 20 s on 4 vCPUs (AMD EPYC).", "r²SCAN single point with density of states (8 atoms, 128 k-points, 1,024-point k-mesh for the density of states): 11 s on 4 vCPUs (AMD EPYC).", "r²SCAN+SOC single point with density of states (8 atoms, 128 k-points, 1,024-point k-mesh for the density of states): 16 s on 16 vCPUs (AMD EPYC).", "Together these used 24 vCPU-minutes."]}}